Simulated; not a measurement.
{"series": "elimination from an adsorbed fragment, as the face changes (reaction: SnCl₃* + H* → SnCl₂* + HCl(g); crystal: Ge; cover of the other sites: H)", "what_changes": "the face", "about": "These values are gathered from the members' own records, and the series may have further members that aren't given here. A pair of members is compared in the methods that have both. The methods disagree on it if two put it in opposite orders, each by more than any stated margin, and it's otherwise too close to tell if one is within that margin. Signs are counted likewise. A percentage is null where the mean size is within the margin. Agreement between methods doesn't show that they're right.", "quantities": [{"quantity": "the largest rise on the whole way from the reactants to the products, any desorption included, in eV", "methods_and_checks": ["Plane-wave PAW DFT on slabs in the DFT code, with no zero-point terms. A learned potential proposed the structures, r²SCAN+rVV10 converged them, and any other method is a single point on those. This sort of step hasn't been checked against measurements. Where 17 of our saddles' energies from the gas were set against experiments, mostly for small molecules on silicon and metals, r²SCAN+rVV10 was off by 0.38 eV on average (70% of their mean size), and too low in 16. On the same structures the error was 0.30 eV (55%) in rev-vdW-DF2, 0.28 eV (51%) in RPBE. RPBE has no dispersion term, so can put a state that dispersion binds, as it does a large adsorbed molecule, far too high. The methods' agreement is therefore also counted without it. A value “on a cluster” is a hybrid's on the slab, corrected to the named method on a cluster that is cut from it, and so isn't independent of that hybrid's."], "members": [{"member": "(001)-2×1, at the two atoms of one dimer (Ge–SnCl₃ and Ge–H)", "note": "No saddle was found. Its own record lists a doubt. Its largest rise ends at a product far above its lowest.", "r²SCAN+rVV10": 2.28, "HSE06-D3(BJ)": 2.22, "rev-vdW-DF2": 1.66, "RPBE": 1.54, "ωB97M-V on a cluster": 2.25}, {"member": "(110), at two bonded surface atoms (Ge–SnCl₃ and Ge–H)", "note": "No saddle was found. Its own record lists a doubt. Its largest rise ends at a product far above its lowest.", "r²SCAN+rVV10": 2.05, "HSE06-D3(BJ)": 2.04, "rev-vdW-DF2": 1.53, "RPBE": 1.29, "ωB97M-V on a cluster": 2.18}], "agreement": {"margin": 0.03, "all methods but RPBE and ωB97M-V on a cluster": {"on_each_member's_sign": {"agree": 2, "disagree": 0}, "on_each_pair's_order": {"agree": 1, "disagree": 0}}, "all methods": {"on_each_member's_sign": {"agree": 2, "disagree": 0}, "on_each_pair's_order": {"agree": 1, "disagree": 0}}, "HSE06-D3(BJ) against r²SCAN+rVV10": {"on_each_member's_sign": {"agree": 2, "disagree": 0}, "on_each_pair's_order": {"agree": 1, "disagree": 0}, "mean_difference": -0.035, "mean_absolute_difference_as_percent_of_the_mean_size": 1.6, "mean_absolute_difference_in_changes_between_members_as_percent_of_their_mean_size": 21.7}, "rev-vdW-DF2 against r²SCAN+rVV10": {"on_each_member's_sign": {"agree": 2, "disagree": 0}, "on_each_pair's_order": {"agree": 1, "disagree": 0}, "mean_difference": -0.57, "mean_absolute_difference_as_percent_of_the_mean_size": 26.3, "mean_absolute_difference_in_changes_between_members_as_percent_of_their_mean_size": 43.5}, "RPBE against r²SCAN+rVV10": {"on_each_member's_sign": {"agree": 2, "disagree": 0}, "on_each_pair's_order": {"agree": 1, "disagree": 0}, "mean_difference": -0.75, "mean_absolute_difference_as_percent_of_the_mean_size": 34.6, "mean_absolute_difference_in_changes_between_members_as_percent_of_their_mean_size": 8.7}, "ωB97M-V on a cluster against r²SCAN+rVV10": {"on_each_member's_sign": {"agree": 2, "disagree": 0}, "on_each_pair's_order": {"agree": 1, "disagree": 0}, "mean_difference": 0.05, "mean_absolute_difference_as_percent_of_the_mean_size": 3.7, "mean_absolute_difference_in_changes_between_members_as_percent_of_their_mean_size": 69.6}}}]}